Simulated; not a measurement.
{"formula": "Y4Al2O9", "space_group": "P2_1/c", "property": "vacancy", "of": {"defect": "Al vacancy", "site": ["Al", "4e", 0.4551, 0.1748, 0.1243], "charge": 0}, "method": {"name": "r²SCAN supercell, relaxed in a fixed cell", "program": "dft", "known_error": "In 25 pure metals the vacancy's energy was 0.3 eV from the measured one on average and up to 1.1 eV off, and five vacancies other than O's in compounds with a gap were 0.2 to 1.1 eV too low; no alloy or metallic compound was checked, and of magnetic compounds only two oxides, whose O vacancies were 0.3 and 0.9 eV too high."}, "notes": ["It is in a supercell of 120 atoms that repeats every 11.2 Å.", "In the compound the chemical potential of Al is at most its element's, and wherever it is lower, the vacancy costs less by as much.", "Only the neutral defect was calculated, though in a crystal with a gap a charged one may cost less.", "An element's sites are numbered in the order in which the structure lists them.", "The remaining notes are on the crystal's structure and ground state.", "The gap in r²SCAN is typically 20 to 30% too narrow, by our tests."], "caution": "Some of these results are doubtful; see the notes after them.", "structure": {"cell": {"a": 7.347, "b": 10.415, "c": 11.135, "beta": 108.35}, "sites": [["Y", "4e", 0.0852, 0.117, 0.4117], ["Y", "4e", 0.2321, 0.6118, 0.7131], ["Y", "4e", 0.2764, 0.0941, 0.8051], ["Y", "4e", 0.4092, 0.6326, 0.0587], ["Al", "4e", 0.0883, 0.6801, 0.3842], ["Al", "4e", 0.4551, 0.1748, 0.1243], ["O", "4e", 0.0258, 0.5244, 0.3293], ["O", "4e", 0.0332, 0.2286, 0.7477], ["O", "4e", 0.1134, 0.7366, 0.5366], ["O", "4e", 0.1891, 0.0033, 0.6064], ["O", "4e", 0.3185, 0.7228, 0.3824], ["O", "4e", 0.3218, 0.2366, 0.9779], ["O", "4e", 0.3334, 0.0002, 0.3911], ["O", "4e", 0.4329, 0.0104, 0.1414], ["O", "4e", 0.4759, 0.2418, 0.7659]], "relaxed_in": "r²SCAN", "starting_structure": "a calculated one from the Materials Project"}, "values": {"formation_energy_with_its_atom_put_in_its_element_eV": 11.14, "the_same_with_no_atom_moved_eV": 13.17, "element_as": "fcc Al (space group Fm-3m)", "change_of_net_moment_muB": 1.0}, "ground_state": {"method": "r²SCAN", "program": "dft", "energy_above_hull_meV_per_atom": 22, "magnetic_order": "none"}, "notes_on_the_results": {"notes": ["Of the sites that DFT relaxed, the cheapest is Al2.", "Relaxing moves the nearest atoms: 4 O by between 0.13 Å inwards and 0.24 Å outwards. That counts only the distance from the site, and the whole move is up to 1.70 Å. The distances that shorten by 0.4 Å or more, to under 3.6 Å, are 1 O–O from 2.93 to 1.32 Å, 1 O–Y from 4.64 to 3.19 Å, 1 O–Y from 4.68 to 3.58 Å, 1 Al–O from 4.66 to 3.33 Å, 1 O–O from 3.55 to 2.82 Å, 1 O–O from 3.66 to 3.25 Å and 2 more, which may include new bonds.", "The crystal's gap in r²SCAN is 5.15 eV, and the vacancy leaves 4.0 electrons in it, about 0.7 eV above the valence band (from 0.5 to 0.9 eV in this cell), and 1.0 empty states in it, about 2.2 eV above the valence band. Further filled levels lie up to about 0.3 eV above the valence band.", "Many real oxides, nitrides and halides trap a hole on one or two anions beside a cation's vacancy, and a functional without exact exchange tends to spread it. So such a vacancy's empty levels may lie much deeper in the gap, and nothing here shows that it is a shallow acceptor.", "A learned potential (PET-OMat) gave DFT its first guesses. It also pushed the atoms around this vacancy to look for other minima, and the lowest that it reached in that way led DFT to the form that counts. Such a search can miss a still lower one. Eight further starting structures for DFT had a new bond between two of the vacancy's anions. Those gave no clearly lower form. Also relaxed: Al1 from a pushed guess, 0.12 eV higher (its largest move is O's 1.22 Å, its shortest new contact is O–O at 1.33 Å and its highest filled level lies about 0.6 eV above the valence band); Al1 from its first guess, 0.56 eV higher (its largest move is O's 1.15 Å, its shortest new contact is O–O at 1.39 Å and its highest filled level lies about 0.5 eV above the valence band); Al1 from a starting structure with bonded anions, 0.83 eV higher (its largest move is O's 1.41 Å, its shortest new contact is O–O at 1.32 Å and its highest filled level lies about 0.5 eV above the valence band); Al2 from its first guess, 0.88 eV higher; Al2 from a starting structure with bonded anions, 0.92 eV higher; Al1 from a starting structure with bonded anions, 1.06 eV higher; Al1 from the undistorted crystal, 1.20 eV higher; Al2 from a starting structure with bonded anions, 1.31 eV higher."]}, "run_times": {"this_property": ["The learned potential PET-OMat, relaxations of a supercell with a vacancy (119 atoms, 2 defect positions): 2.4 min on 16 vCPUs (AMD EPYC).", "r²SCAN relaxation in a fixed cell, 29 runs (5 k-points): from 54 s (120 atoms, 6 steps) to 3.4 min (119 atoms, spin-polarised, 12 steps) on 16 vCPUs (AMD EPYC), summing to 59 min.", "r²SCAN single point, 34 runs: from 11 s (60 atoms, 10 k-points) to 2.9 min (119 atoms, 12 k-points, spin-polarised) on 16 vCPUs (AMD EPYC), summing to 38 min.", "Together these used 27 vCPU-hours.", "Its runs, timed or not, include those on the perfect crystal, but not any shared ones behind its element's energy."]}}